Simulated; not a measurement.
{"formula": "FrCrF6", "space_group": "C2/m", "property": "effective masses", "method": {"name": "r²SCAN+U without spin–orbit coupling or phonons, as the bare bands' conductivity masses, averaged over each edge's carriers at 300 K", "program": "The DFT code and BoltzTraP2 26.3.1"}, "notes": ["A carrier's mass is the harmonic mean over directions.", "The distance to the next band is the least at one k-point, among the states within 0.1 eV of the edge.", "A density-of-states mass is that of one band with both spins which would hold as many carriers.", "The moments are held in their order, which a real crystal may have lost at 300 K. Another order, even of nearly the same energy, can halve or double a heavy mass.", "Values are capped at 50 mₑ. A heavier mass is only rough, and the interpolation's noise can make it far too light.", "These masses can depend strongly on the U, and with the same U two codes differed by a quarter in one of our tests. Real carriers in such a crystal may hop as small polarons, which are left out.", "Coordinates of k are in the reciprocal axes of the conventional cell.", "The remaining notes are on the crystal's structure and ground state.", "Nearly all the compounds of Fr from which the hull is built are copies of like elements' compounds, so a missing competing phase is likelier than usual.", "In our tests on five chlorides and bromides, the gap in r²SCAN with a U was up to 1.5 eV too narrow. We have tested no fluoride, whose gap may be several eV too narrow.", "r²SCAN+U can choose the wrong magnetic order, or give one to a crystal that really has none.", "With a U, an order of the d orbitals can distort a crystal far more than it really does."], "caution": "Some of these results are doubtful; see the notes after them.", "structure": {"cell": {"a": 7.104, "b": 7.903, "c": 5.329, "beta": 101.31}, "sites": [["Fr", "2a", 0, 0, 0], ["Cr", "2d", 0, 0.5, 0.5], ["F", "4i", 0.2738, 0, 0.5873], ["F", "8j", 0.0849, 0.3413, 0.7305]], "relaxed_in": "r²SCAN+U (U = 1 eV on Cr)", "starting_structure": "a guess, made by putting other elements into another crystal's structure, with its cell estimated from like compounds, by learned potentials and a fit to DFT's volumes"}, "values": {"electron_mass_mₑ": 24, "electron_masses_by_direction_mₑ": {"at 4° from [101]": 15, "along b": 33, "at 21° from [10−1]": 37}, "electron_density_of_states_mass_mₑ": 20, "effective_density_of_conduction_states_at_300_K_per_cm3": 2.2e+21, "conduction_bottom_at": "zone-boundary point k = (0.5, 0.5, −0.5)", "distance_to_the_next_conduction_band_of_its_spin_eV": 0.0, "distance_to_the_conduction_bottom_of_the_other_spin_eV": 0.84, "hole_mass_mₑ": 23, "hole_masses_by_direction_mₑ": {"along c": 8.2, "normal to the bc plane": "over 50", "along b": "over 50"}, "hole_density_of_states_mass_mₑ": 16, "effective_density_of_valence_states_at_300_K_per_cm3": 1.6e+21, "valence_top_at": "zone-boundary point k = (1, 0, −0.5)", "distance_to_the_next_valence_band_of_its_spin_eV": 1.25, "distance_to_the_valence_top_of_the_other_spin_eV": 1.25}, "ground_state": {"method": "r²SCAN+U", "program": "dft", "energy_above_hull_meV_per_atom": 0, "magnetic_order": "ferromagnetic", "kind_of_order_is_decided_in_this_method": false}, "notes_on_the_results": {"notes": ["Holes, whose edge lies at the zone-boundary point k = (1, 0, −0.5): 8.25 mₑ along c, 220 normal to the bc plane and 330 along b, with a harmonic mean of 23.3. Their density-of-states mass, that of one band with both spins which would hold as many carriers as all their valleys do, is 16.3 mₑ. At the edge's own wavevector, the next band of its spin lies 1.49 eV lower. Among the states within 0.1 eV of the edge, that vertical distance falls to about 1.25 eV. The other spin's edge lies about 1.25 eV lower.", "The gap of these bands, 0.93 eV, is well under HSE06's, 2.91, but HSE06 can overstate the gaps of such compounds, so either may be the nearer.", "The remaining notes are on the crystal's structure and ground state.", "The crystal's relaxation began in space group R-3m with 8 atoms in the primitive cell, and didn't keep that symmetry.", "The magnetic order is undecided, since the lowest states are too close to rank with confidence."], "on_the_method": {"known_error": "We have no test on magnets or on bands as narrow as its electrons' and holes', whose masses depend strongly on the functional and the U, and whose real carriers often hop as small polarons."}}, "run_times": {"this_property": ["r²SCAN+U single point with band energies, 4 runs (8 atoms, 270 k-points, spin-polarised): from 19 s (bands at 230 k-points) to 52 s (bands at 320 k-points) on 16 vCPUs, summing to 1.9 min.", "BoltzTraP2, band interpolation and Boltzmann transport (8 atoms, 3 bands, 306 irreducible k-points): 3 s on 4 vCPUs (Intel Xeon).", "Together these used 31 vCPU-minutes."]}}